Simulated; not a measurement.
{"formula": "MoSi2", "space_group": "I4/mmm", "property": "the elastic constants, and the bulk, shear and Young's moduli", "method": {"name": "small strains, starting from the crystal as relaxed in rev-vdW-DF2", "program": "VASP 6.6.1", "run_in": "rev-vdW-DF2", "as_run": ["VASP strained the relaxed crystal, in rev-vdW-DF2."], "in_general": "The cell is strained slightly along each independent direction, its atoms are relaxed, and the elastic constants are read from the stresses, in the ground state's own method and magnetic order. The moduli are Hill's means for a dense polycrystal at 0 K. They say how a perfect crystal gives at first, and nothing of when it yields or breaks. Our DFT code, VASP or ABINIT gives the forces and stresses, and our own scripts fit the constants to them. Outside our DFT code they also relax the atoms, and they correct VASP's stress for its cutoff."}, "notes": ["VASP strained the relaxed crystal, in rev-vdW-DF2."], "structure": {"cell": {"a": 3.214, "c": 7.865}, "sites": [["Mo", "2a", 0, 0, 0], ["Si", "4e", 0, 0, 0.3354]], "relaxed_in": "rev-vdW-DF2", "starting_structure": "a measured one from the Crystallography Open Database"}, "values": {"bulk_modulus_in_GPa": 206, "shear_modulus_in_GPa": 181, "Young's_modulus_in_GPa": 419}, "notes_on_the_results": {"notes": ["Elastic constants in GPa (atoms relaxed under strains of about 2%, x along a and y in the plane of a and b): C₁₁ = 396, C₁₂ = 111, C₁₃ = 87.6, C₃₃ = 493, C₄₄ = 194, C₆₆ = 191.", "A polycrystal, by Hill's mean: bulk modulus 206 GPa, shear modulus 181 GPa, Young's modulus 419 GPa, Poisson's ratio 0.16."]}, "run_times": {"this_calculation": ["The learned potential PET-OMat, finite-difference Hessian to precondition DFT's relaxation, 4 runs (3 atoms): 9 to 10 s each on 4 vCPUs (Intel Xeon), summing to 37 s.", "VASP, rev-vdW-DF2 relaxation in a fixed cell for the elastic constants, 4 runs (3 atoms, 23×23×23 k-mesh, 2 steps): 4.1 to 9.8 min each on 16 vCPUs, summing to 26 min.", "Together these used 7.0 vCPU-hours."]}}